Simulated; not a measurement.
{"formula": "YZnSn", "space_group": "P6_3/mmc", "property": "optical response and colour of a metal", "method": {"name": "r²SCAN", "program": "dft", "known_error": "In our tests on 21 metals, its reflectance near 633 nm missed the measured one by 4 percentage points in the median, but by 19 to 28 in copper, TiN and AuAl₂, and in an earlier test by 38 in VN."}, "notes": ["The spectrum is that of independent particles, without local fields or spin–orbit coupling. The free electrons' damping isn't calculated, but taken as 0.1 eV. The transitions between bands are smeared by 0.1 eV, and their lifetimes, which would smooth peaks and dips, are left out.", "A reflectance is a flat surface's at normal incidence, and the colour is that of its mirror reflection in daylight. They and ε are means over polarisations. The film is free-standing and has that mean ε, and the sunlight is AM1.5G. The sphere is far smaller than the wavelength, and a value for a range is a mean over photon energy.", "The lowest plasmon is taken as the first energy at which ε₁ rises through zero with an ε₂ under 2, or under 5 if that zero is sharp. The strongest peak of energy loss can lie far higher. Over 8 eV ε₁ often grazes zero, so the plasmon can be many eV wide, and another zero could have counted. Its energy hasn't been tested against measurement."], "values": {"unscreened_plasma_energy_of_free_electrons_eV": 2.22, "least_unscreened_plasma_energy_over_polarisations_eV": 1.66, "polarisation_of_plasmon_and_onset": "across c", "lowest_plasmon_eV": 13.73, "interband_onset_eV": null, "reflectance_percent": {"450 nm": 52, "550 nm": 51, "633 nm": 58, "650 nm": 58}, "permittivity_at_633_nm": {"ε1": 3.1, "ε2": 28}, "interband_ε2": {"0.5 eV": 3.0, "0.75 eV": 9.5, "1 eV": 18, "1.25 eV": 24, "1.5 eV": 27, "2 eV": 26, "3 eV": 15, "5 eV": 8.2}, "colour_CIELAB": {"L*": 78, "a*": 4, "b*": 1, "C*": 4}, "sunlight_absorbed_by_an_opaque_piece_percent": 47, "daylight_through_a_10_nm_film_percent": 21, "width_of_hyperbolic_range_eV": 0.01, "absorption_of_a_small_sphere_in_water_um2_per_um3": {"400 to 700 nm": 12, "700 to 1350 nm": 2.8}, "mean_interband_ε2_from_800_to_2500_nm": 17}, "structure": {"cell": {"a": 4.454, "c": 16.166}, "sites": [["Y", "2a", 0, 0, 0], ["Y", "2b", 0, 0, 0.25], ["Zn", "4f", "1/3", "2/3", 0.1611], ["Sn", "4f", "1/3", "2/3", 0.6145]], "relaxed_in": "r²SCAN", "starting_structure": "a calculated one from the Materials Project"}, "ground_state": {"method": "r²SCAN", "program": "dft", "energy_above_hull_meV_per_atom": 0, "magnetic_order": "none"}, "notes_on_the_results": {"notes": ["The free electrons' plasma energy is 2.22 eV (2.5 across c and 1.7 along c). The plasmon is given for light polarised across c, where the crystal conducts best. That polarisation's ε₁ first rises through zero at 0.45 eV, but with an ε₂ of 8.3 that is too damped to count as a plasmon. The lowest zero that is sharp, or has little loss, is the plasmon at 13.73 eV.", "Up to 8 eV, the mean ε₂ of the transitions between bands has a local peak of 32 at 1.8 eV. For light polarised across c, the ε₂ of the transitions between bands is already over 1 at 0.3 eV, the lowest energy that is looked at, so no onset is given. A clear window, in which it stays under 1 just above the plasmon, is looked for only where the plasmon lies under 5 eV.", "At 633 nm, by axis, ε is 7.1 + 26i across c and −5.0 + 32i along c. Depending on the polarisation, it reflects 55% across c and 64% along c, a contrast of 9 points.", "The absorption of a small sphere of it in water has no strong, clear peak between 0.5 and 5 eV, but rises to 63 μm² per μm³ by 5 eV. The sphere's plasmon needs ε₁ near −3.5 and a small ε₂.", "From 2.46 eV to 3.70 eV, ε₁ is negative for one polarisation and positive for another, and that is the widest of several such stretches. But to count as hyperbolic it has to be larger in size than ε₂ in both, and no such range is 0.05 eV wide. Within that stretch it comes nearest at 3.16 eV, where ε is 3.0 + 16i across c and −2.1 + 11i along c."]}, "run_times": {"this_property": ["r²SCAN single point with independent-particle optics (12 atoms, 300 k-points, 98 empty bands): 38 min on 4 vCPUs (AMD EPYC)."]}}